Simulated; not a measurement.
{"formula": "Ta9VO25", "space_group": "I-4", "property": "effective masses", "method": {"name": "r²SCAN without spin–orbit coupling or phonons, as the bare bands' conductivity masses, averaged over each edge's carriers at 300 K", "program": "The DFT code and BoltzTraP2 26.3.1", "known_error": "We have no test on bands as narrow as its holes', whose masses depend strongly on the functional, and whose real carriers often hop as small polarons, while in our tests the electrons' masses of 12 semiconductors were 8% off HSE06's."}, "notes": ["A carrier's mass is the harmonic mean over directions.", "The distance to the next band is the least at one k-point, among the states within 0.1 eV of the edge.", "Coordinates of k are in the reciprocal axes of the conventional cell.", "The remaining notes are on the crystal's structure and ground state.", "In our tests on thirteen oxides of pentavalent V, the gap in r²SCAN was from 13% narrower than the measured one to 30% wider, and more often wider."], "values": {"electron_mass_mₑ": 2.7, "electron_masses_by_direction_mₑ": {"in the ab plane": 27, "along c": 0.95}, "electron_density_of_states_mass_mₑ": 4.1, "effective_density_of_conduction_states_at_300_K_per_cm3": 2.1e+20, "conduction_bottom_at": "Γ", "distance_to_the_next_conduction_band_eV": 0.19, "hole_mass_mₑ": 6.7, "hole_masses_by_direction_mₑ": {"in the ab plane": 7.4, "along c": 5.5}, "hole_density_of_states_mass_mₑ": 6.1, "effective_density_of_valence_states_at_300_K_per_cm3": 3.7e+20, "valence_top_at": "zone-boundary point k = (0.5, 0.5, 0.5)", "distance_to_the_next_valence_band_eV": 0.0}, "structure": {"cell": {"a": 15.734, "c": 3.828}, "sites": [["Ta", "2a", 0, 0, 0], ["Ta", "8g", 0.1033, 0.2201, 0.9984], ["Ta", "8g", 0.1184, 0.6764, 0.997], ["V", "2c", 0, 0.5, 0.25], ["O", "2b", 0, 0, 0.5], ["O", "8g", 0.0114, 0.7211, 0.9954], ["O", "8g", 0.052, 0.1157, 0], ["O", "8g", 0.0563, 0.4275, 0.4885], ["O", "8g", 0.1128, 0.2524, 0.4975], ["O", "8g", 0.1475, 0.6585, 0.5024], ["O", "8g", 0.1767, 0.7833, 0.0066]], "relaxed_in": "r²SCAN", "starting_structure": "a calculated one from the Materials Project"}, "ground_state": {"method": "r²SCAN", "program": "dft", "energy_above_hull_meV_per_atom": 0, "magnetic_order": "none"}, "run_times": {"this_property": ["r²SCAN single point with band energies, 5 runs (35 atoms, 24 k-points): from 18 s (bands at 24 k-points) to 1.7 min (bands at 320 k-points) on 16 vCPUs (AMD EPYC), summing to 5.8 min.", "BoltzTraP2, band interpolation and Boltzmann transport (35 atoms, 10 bands, 333 irreducible k-points): 4 s on 4 vCPUs (AMD EPYC).", "Together these used 93 vCPU-minutes."]}}